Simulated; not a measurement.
{"material": "amorphous As₃₃Se₆₇", "family": "infrared chalcogenide glasses", "design": {"base": "Se", "second": "As", "second_percent": 33, "third": null, "third_percent": 0, "fourth": null, "fourth_percent": 0}, "nominal_atomic_percent": {"As": 33.0, "Se": 67.0}, "method": "One cell of this glass, which learned potentials quenched from the melt and DFT then relaxed. One cell's values scatter about the glass's. The melts were cooled under a load, which was chosen to bring six trial glasses near their measured densities. So fast a quench leaves more disorder than a real glass has, and the composition may really crystallise or unmix. VASP then calculated the cells in r²SCAN+rVV10 at one k-point, without spin. A cell counts as relaxed if no force is over 0.15 eV/Å. A learned potential proposes how the ions follow a strain or a field, and directions in which it slides are pinned. That can leave one cell's modulus a fifth too high. The moduli are Voigt's averages, an upper bound. Neighbours are counted within 0.4 Å of the sum of their covalent radii but not across four-membered rings, and their means are over the atoms. The mean bond length averages each kind of bond's median. The formation energy is from the elements' crystals and molecules, whose runs had their own cutoff and k-meshes, with no correction. The electrons' responses are plain r²SCAN's. The spectrum is of independent electrons on a finer mesh, with the empty bands raised by HSE06's shift. Tauc's line is fitted where α is 100,000 to 400,000 per cm. The index is at 1550 nm, from that spectrum alone. The index leaves out the defects' absorption, below the Tauc gap or under 0.25 eV in r²SCAN. A nearly gapless cell's index can be a fifth from the others'.", "check_against_measurements": {"summary": "Against measurements on chalcogenide films and glasses, this method's mean error, and its root-mean-square error in a change, were: density 3% low and 4% (32 cases, and 1 with no value); Young's modulus 14% low and 20% (32 cases); index 7% high and 11% (18 cases); dielectric constant κ 4% high and 24% (8 cases, and 2 with no value); Tauc gap 22% low and 29% (27 cases). Over amorphous materials of all sorts, they were 1% high and 2% for 50 bond lengths, and 1% high and 13% for 53 coordination numbers. Between like materials the Tauc gap did no better than predicting no change. There were too few cases to judge dielectric constant κ. No formation energy or thermal conductivity was compared.", "properties": {"density": {"bar": "met", "least_change_taken_as_resolved": "10%"}, "Young's modulus": {"bar": "missed, with an error in a change of 20%, against a bar of 13% and 44% for predicting no change", "least_change_taken_as_resolved": "22%"}, "refractive index": {"bar": "missed, with an error in a change of 11%, against a bar of 3.5% and 22% for predicting no change", "least_change_taken_as_resolved": "13%"}, "mean bond length": {"bar": "missed, with an error in a change of 2.7% among films, against a bar of 2% and 22% for predicting no change", "least_change_taken_as_resolved": "4%"}, "mean coordination number": {"bar": "missed, with an error in a change of 13% (15% among films), against a bar of 10% and 69% for predicting no change", "least_change_taken_as_resolved": "17%"}}, "failed": {"Tauc gap, between like materials": "an error in a change of 29%, against a bar of 9% and 24% for predicting no change"}}, "atoms_in_the_cell": {"As": 32, "Se": 65}, "density_g_per_cm3": 4.447, "youngs_modulus_gpa": 15.524, "mean_coordination": 2.309, "mean_bond_length_angstrom": 2.42, "formation_energy_ev_per_atom": -0.009, "refractive_index": 2.833, "tauc_gap_ev": 1.64, "bulk_modulus_gpa": 13.158, "shear_modulus_gpa": 5.955, "hse06_gap_between_levels_at_gamma_ev": 0.285, "failures": ["It gave no response to a field. Its gap in r²SCAN is under 0.25 eV, which is too narrow for a finite field."], "structure_from_the_learned_potential": {"cubic_cell_side_angstrom": 14.059, "positions_angstrom": {"As": [[10.693, 7.808, 6.959], [6.044, 1.553, 2.966], [6.208, 11.036, 2.334], [9.108, 8.067, 9.921], [2.369, 8.389, 7.965], [12.578, 9.237, 13.558], [3.479, 2.734, 7.079], [6.465, 6.062, 8.927], [8.169, 12.914, 4.285], [7.761, 6.501, 13.89], [2.984, 0.779, 4.118], [11.143, 7.071, 3.721], [9.588, 7.986, 0.613], [11.459, 2.625, 13.56], [10.394, 13.177, 9.787], [3.268, 11.382, 6.315], [1.398, 6.074, 10.863], [6.41, 1.098, 11.259], [13.242, 3.377, 10.389], [1.36, 7.315, 3.057], [13.452, 9.696, 4.915], [3.333, 2.777, 12.413], [7.742, 5.999, 3.784], [10.817, 1.025, 2.284], [6.614, 3.468, 13.942], [3.172, 3.853, 1.979], [10.483, 4.522, 8.166], [4.165, 8.773, 1.329], [2.401, 13.718, 8.786], [12.43, 12.431, 12.723], [13.635, 0.336, 4.147], [7.511, 11.298, 11.053]], "Se": [[10.782, 7.858, 12.602], [7.742, 12.85, 1.87], [4.871, 3.315, 4.02], [0.21, 12.992, 0.198], [4.363, 12.307, 1.449], [4.03, 9.267, 9.475], [12.122, 13.072, 2.825], [13.23, 5.461, 11.632], [2.856, 11.678, 11.824], [7.072, 1.25, 8.878], [9.924, 11.013, 10.743], [8.405, 5.754, 10.317], [8.968, 8.082, 4.091], [7.81, 13.394, 12.175], [8.024, 2.661, 12.126], [12.758, 3.658, 5.3], [2.463, 4.891, 6.719], [13.216, 1.743, 12.174], [12.525, 2.634, 1.694], [2.054, 1.724, 2.099], [6.393, 6.558, 1.845], [1.37, 4.912, 3.277], [7.28, 13.041, 8.25], [10.457, 3.66, 4.86], [10.426, 0.484, 14.024], [7.867, 2.733, 1.835], [11.258, 11.101, 0.28], [1.447, 12.913, 3.939], [1.642, 2.052, 5.682], [6.222, 11.551, 4.727], [11.37, 7.557, 9.294], [13.134, 0.429, 7.932], [3.548, 6.25, 8.308], [3.645, 7.996, 3.564], [11.8, 9.938, 6.633], [4.572, 4.761, 11.716], [12.701, 12.62, 9.265], [1.804, 13.657, 12.722], [7.27, 10.241, 13.284], [5.456, 3.962, 9.654], [7.016, 4.888, 6.883], [12.239, 13.595, 5.908], [1.843, 7.935, 12.378], [9.492, 12.794, 7.556], [0.532, 7.874, 9.47], [12.761, 4.953, 7.291], [2.658, 10.652, 1.207], [2.498, 2.087, 9.21], [1.388, 11.065, 7.605], [5.984, 6.434, 5.389], [13.383, 10.451, 11.652], [4.918, 1.779, 0.018], [4.121, 12.934, 10.36], [6.441, 8.114, 12.671], [5.061, 10.003, 7.503], [10.685, 6.052, 1.586], [10.882, 3.136, 10.094], [9.877, 2.593, 6.854], [7.427, 1.052, 4.901], [12.152, 9.096, 2.929], [2.869, 6.99, 0.267], [0.397, 7.524, 5.326], [8.486, 8.543, 7.615], [1.777, 3.941, 13.702], [4.033, 13.614, 7.047]]}}, "structure_relaxed_by_dft": {"cubic_cell_side_angstrom": 14.115, "positions_angstrom": {"As": [[10.802, 7.724, 7.022], [6.035, 1.642, 2.844], [6.111, 11.071, 2.518], [9.112, 7.975, 9.962], [2.315, 8.428, 8.11], [12.608, 9.376, 13.737], [3.635, 2.723, 7.055], [6.499, 5.968, 8.775], [8.101, 13.117, 4.392], [7.906, 6.522, 13.948], [3.011, 0.81, 4.036], [11.177, 7.096, 3.789], [9.627, 8.081, 0.644], [11.286, 2.615, 13.724], [10.545, 13.084, 9.862], [3.431, 11.301, 6.455], [1.279, 6.185, 10.99], [6.5, 1.005, 11.189], [13.272, 3.496, 10.619], [1.469, 7.379, 3.001], [13.555, 9.728, 4.947], [3.41, 2.878, 12.326], [7.742, 6.048, 3.729], [10.731, 0.857, 2.426], [6.66, 3.523, 13.868], [3.219, 3.924, 2.006], [10.556, 4.499, 8.153], [4.163, 8.861, 1.129], [2.459, 13.709, 8.718], [12.458, 12.6, 12.879], [13.7, 0.357, 4.173], [7.608, 11.208, 11.012]], "Se": [[10.837, 8.019, 12.712], [7.642, 12.878, 1.996], [4.821, 3.45, 3.908], [0.175, 13.198, 0.306], [4.311, 12.316, 1.461], [3.987, 9.251, 9.664], [12.227, 13.083, 2.866], [13.172, 5.602, 11.81], [2.641, 11.75, 11.813], [7.251, 1.237, 8.846], [10.039, 10.908, 10.793], [8.365, 5.651, 10.227], [8.997, 8.062, 4.241], [7.909, 13.35, 12.075], [8.058, 2.605, 12.083], [12.801, 3.856, 5.266], [2.491, 4.889, 6.766], [13.135, 1.859, 12.388], [12.276, 2.615, 1.846], [2.007, 1.834, 2.074], [6.465, 6.782, 1.784], [1.466, 4.98, 3.345], [7.428, 13.103, 8.169], [10.464, 3.726, 4.919], [10.32, 0.425, 0.066], [7.86, 2.827, 1.782], [11.212, 11.253, 0.314], [1.496, 13.027, 3.915], [1.73, 1.993, 5.747], [6.235, 11.658, 4.887], [11.384, 7.397, 9.358], [13.206, 0.4, 8.024], [3.408, 6.191, 8.444], [3.768, 8.095, 3.412], [12.164, 9.768, 6.885], [4.694, 4.835, 11.628], [12.872, 12.58, 9.307], [1.724, 13.775, 12.778], [7.102, 10.198, 13.208], [5.427, 3.913, 9.549], [6.974, 4.808, 6.697], [12.369, 13.644, 5.97], [1.846, 8.027, 12.455], [9.679, 12.793, 7.604], [0.412, 7.945, 9.521], [12.86, 5.007, 7.325], [2.578, 10.705, 1.145], [2.703, 2.019, 9.167], [1.54, 11.131, 7.807], [5.951, 6.455, 5.319], [13.466, 10.58, 11.855], [4.937, 1.859, 14.013], [4.046, 12.973, 10.477], [6.562, 7.995, 12.563], [5.131, 9.985, 7.751], [10.665, 6.116, 1.633], [10.959, 3.16, 10.152], [10.024, 2.52, 6.875], [7.281, 1.222, 4.874], [12.1, 9.212, 3.09], [2.964, 6.954, 0.169], [0.52, 7.566, 5.247], [8.566, 8.474, 7.641], [1.818, 4.016, 13.538], [4.11, 13.62, 7.007]]}}, "run_times": ["melt and quench on a learned NEP in LAMMPS, and an anneal on PET-MAD-S 1.6, 6 runs (97 to 103 atoms): 703 to 1,156 s each on 4 vCPUs (AMD EPYC, Intel Xeon).", "r²SCAN+rVV10 relaxation in VASP, 6 runs (97 to 103 atoms): 411 to 2,178 s each on 16 vCPUs (AMD EPYC, Intel Xeon).", "r²SCAN response to a field in VASP, 3 runs (97 to 103 atoms): 2,157 to 2,661 s each on 16 vCPUs (AMD EPYC).", "r²SCAN+rVV10 force constants in VASP, 3 runs (97 to 103 atoms): 577 to 978 s each on 16 vCPUs (AMD EPYC, Intel Xeon).", "r²SCAN+rVV10 elastic constants in VASP, 6 runs (97 to 103 atoms): 636 to 1,660 s each on 16 vCPUs (AMD EPYC, Intel Xeon).", "HSE06 levels in VASP, 4 runs (97 to 103 atoms): 193 to 288 s each on 16 vCPUs (AMD EPYC).", "r²SCAN optical spectrum in VASP, 4 runs (97 to 103 atoms): 385 to 780 s each on 16 vCPUs (AMD EPYC, Intel Xeon).", "r²SCAN response to a field in VASP, with no result: 65 s on 16 vCPUs (Intel Xeon)."]}